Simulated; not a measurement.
{"formula": "LaTiS3", "space_group": "Pnma", "property": "effective masses", "method": {"name": "r²SCAN without spin–orbit coupling or phonons, as the bare bands' conductivity masses, averaged over each edge's carriers at 300 K", "program": "The DFT code and BoltzTraP2 26.3.1", "known_error": "We have no test on magnets or on bands as narrow as its holes', whose masses depend strongly on the functional, and whose real carriers often hop as small polarons."}, "notes": ["A carrier's mass is the harmonic mean over directions.", "The distance to the next band is the least at one k-point, among the states within 0.1 eV of the edge.", "The masses are averaged over magnetic domains.", "The moments are held in their order, which a real crystal may have lost at 300 K. Another order, even of nearly the same energy, can halve or double a heavy mass.", "The magnetic cell is 4 times as large as the crystal's primitive cell. That folds the bands, so the next band can be the same one, brought from another wavevector.", "The remaining notes are on the crystal's structure and ground state.", "r²SCAN can choose the wrong magnetic order, or give one to a crystal that really has none."], "caution": "Some of these results are doubtful; see the notes after them.", "values": {"electron_mass_mₑ": 1.1, "electron_masses_by_direction_mₑ": {"along b": 0.62, "along a": 1.3, "along c": 2.8}, "electron_density_of_states_mass_mₑ": 1.2, "effective_density_of_conduction_states_at_300_K_per_cm3": 3.3e+19, "distance_to_the_next_conduction_band_of_its_spin_eV": 0.0, "hole_mass_mₑ": 8.6, "hole_masses_by_direction_mₑ": {"along a": 6.5, "along b": 6.7, "along c": 20}, "hole_density_of_states_mass_mₑ": 6.9, "effective_density_of_valence_states_at_300_K_per_cm3": 4.5e+20, "distance_to_the_next_valence_band_of_its_spin_eV": 0.0}, "structure": {"cell": {"a": 7.988, "b": 3.814, "c": 13.363}, "sites": [["La", "4c", 0.0811, 0.25, 0.1703], ["Ti", "4c", 0.3533, 0.25, 0.9495], ["S", "4c", 0.2014, 0.25, 0.789], ["S", "4c", 0.3347, 0.25, 0.5076], ["S", "4c", 0.4742, 0.25, 0.1131]], "relaxed_in": "r²SCAN", "starting_structure": "a calculated one from the Materials Project"}, "ground_state": {"method": "r²SCAN", "program": "dft", "energy_above_hull_meV_per_atom": 15, "magnetic_order": "antiferromagnetic"}, "notes_on_the_results": {"notes": ["The gap of these bands, 0.19 eV, is well under HSE06's, 1.25, but HSE06 can overstate the gaps of such compounds, so either may be the nearer.", "The real crystal may be a metal, without these band edges.", "The remaining notes are on the crystal's structure and ground state.", "In its magnetic order, a distortion shifts atoms by up to 0.10 Å, which is averaged out in the structure that is given.", "Calculated moments can open a gap as narrow as this crystal's in one that is really a metal, as r²SCAN's do in TaSe₂, though a real gap may also be wider."]}, "run_times": {"this_property": ["r²SCAN single point with band energies, 10 runs (80 atoms, 72 k-points, spin-polarised): from 3.0 min (bands at 15 k-points) to 26 min (bands at 113 k-points) on 16 vCPUs, summing to 2.1 h.", "BoltzTraP2, band interpolation and Boltzmann transport (80 atoms, 32 bands, 583 irreducible k-points): 8 s on 4 vCPUs (AMD EPYC).", "Together these used 34 vCPU-hours."]}}